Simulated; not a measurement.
{"property": "binding energies and charge levels of a defect pair", "host": "zinc-blende GaAs", "formula": "GaAs", "space_group": "F-43m", "defect": "O on a site of As next to Sn on a site of Ga", "symbol": "O_As–Sn_Ga", "method": "The defects' values and the gaps are calculated by DFT, and not measured. The main ones are the hybrid HSE06's, with r²SCAN's beside them where those were obtained. The program is the DFT code, a plane-wave PAW code, at 420 eV, with one mean-value k-point in each supercell. In every functional the cell is held at r²SCAN's lattice, and the host's sites and the distances between them are r²SCAN's. At each charge r²SCAN relaxed many starts in the small cell (sites, bonds made or broken, spins and random moves), and the best of those in the main cell. HSE06 then relaxed the best few at the charges that might be stable, with further starts where a carrier might settle on one atom. In the main cell the lowest states' energies add r²SCAN's change from that k-point to a 2×2×2 mesh. Charged cells have Kumagai and Oba's correction (Phys. Rev. B 89, 195205), by our own code, with the static permittivity. Band edges are the perfect crystal's in the same functional, a hybrid's from a coarse mesh plus r²SCAN's change to a fine one, and they aren't shifted to the measured gap. As a check of the size, r²SCAN's lowest structures were relaxed again in the large cell. There is no spin–orbit coupling, dispersion term or vibrational energy. Each run's spin is collinear and fixed. Open shells with no net spin were tried only on dangling bonds in a covalent crystal, or where some moments had turned over by themselves. Holes on separate anions were mostly tried only with parallel spins, so their net spin is undecided.", "known_error": "Against 60 measured levels of pairs, most of them in Si and none a deep one in an oxide, this method's HSE06 missed by 0.09 eV on average and by at most 0.42, so close levels or spins may be in the wrong order, and 14 of the 60 came out metastable or at or beyond a band's edge. Against 18 measured binding energies HSE06 missed by 0.21 eV on average and by at most 0.74, nearly always binding too strongly. Other functionals' values weren't checked against measurements. Levels in wide-gap oxides and nitrides are probably less sure, since they move with the share of exact exchange. The large cell moved about 95% of r²SCAN's levels and bindings by 0.09 eV or less, though it tends to move a layered host's further. Searching 61 defects again, with three times the random moves, found a lower state in HSE06 for 5 of them, by 0.2 to 0.5 eV, and at 7 of 183 stable charges.", "definitions": "The two parts are nearest neighbours of their kinds of site, and an interstitial lies beside its partner or on an atom beside it. A binding energy is the separate parts' energy less the pair's, so it's positive where they attract. At a fixed charge the parts share it in the cheapest way that their counted states allow, which may leave a hole (h⁺) or an electron (e⁻) to the crystal. At a given Fermi level each has its own stable charge, and electrons come and go at that level. A neutral defect is the lowest of its neutral state and its charged ones with their carriers given to the crystal, at the band's edge or self-trapped. Each charge has the lowest sites, shape and spin that were found for it, so a level may join states on unlike sites. Levels are thermodynamic. Stable charges, structures and unlabelled values are HSE06's. A level at or just beyond an edge is of a localised state, and may lie inside the real gap, above all where HSE06's is too narrow. Another functional's values are for the same charges, from its own valence band, and may lie outside its own gap. They're left out where no such state was obtained in it, or its lowest isn't counted. A state isn't counted if a carrier has over 30% of its weight spread on the far half of the atoms, so shallow, hydrogen-like levels are missing, and such a donor or acceptor shows as charged across the gap. Nor is one in which the host breaks down at an extreme charge, by joining its anions with more holes than the parts bring or by further atoms leaving their sites, though most that have a milder charge's shape do count, as do most pairs with v_O at +2. Such states weren't searched in full. A state's energy is its cell's less the perfect cell's, with its electrons exchanged at the valence band's top and no reservoir for its atoms. Its nearest atoms are in Å from its middle. An atom's moment is the spin in its share of the cell, which can be a neighbour's dangling bond's. A small v is a vacancy.", "notes_with_values_in_HSE06_unless_they_name_another_method": ["Some of these results are doubtful; see the notes after them."], "band_gap_eV": {"HSE06": 1.35, "r2SCAN": 0.96}, "binding_energies": {"at_fixed_charge": [{"reaction": "O_As(+1) + Sn_Ga(+1) → O_As–Sn_Ga(+2)", "binding_eV": {"HSE06": -0.35, "r2SCAN": -0.29, "r2SCAN_in_the_large_cell": -0.29}}, {"reaction": "O_As(-1) + Sn_Ga(+1) → O_As–Sn_Ga(0)", "binding_eV": {"HSE06": 1.17, "r2SCAN": 1.16, "r2SCAN_in_the_large_cell": 1.15}}], "by_fermi_level_in_HSE06": [{"fermi_level": "the valence band's top", "reaction": "O_As(+1) + Sn_Ga(+1) → O_As–Sn_Ga(+2)", "binding_eV": {"HSE06": -0.35}}, {"fermi_level": "mid-gap", "reaction": "O_As(+1) + Sn_Ga(+1) + 2 e⁻ → O_As–Sn_Ga(0)", "binding_eV": {"HSE06": 0.57}}, {"fermi_level": "the conduction band's bottom", "reaction": "O_As(-1) + Sn_Ga(+1) → O_As–Sn_Ga(0)", "binding_eV": {"HSE06": 1.17}}], "between_neutral_defects_in_HSE06": {"binding_eV": {"HSE06": 1.61}, "with_their_carriers_in_the_crystal": ["Sn_Ga(+1)"]}, "further_apart_in_r2SCAN": {"charge": 2, "about": "Some pairings beyond nearest neighbours, on the nearest pair's kinds of site, each relaxed once at its spin, with no search. A negative energy means that it's bound more strongly.", "pairings": [{"sites_apart_Å": 4.7, "energy_above_the_nearest_pair_eV": {"r2SCAN": -0.12}}]}}, "stable_charges_in_HSE06": [2, 0], "charge_transition_levels": [{"transition": "(+2/0)", "above_valence_band_eV": {"HSE06": 0.21, "r2SCAN": 0.01, "r2SCAN_in_the_large_cell": 0.01}, "below_conduction_band_in_HSE06_eV": 1.13}], "levels_of_metastable_charges_between": [{"transition": "(+2/+1)", "above_valence_band_eV": {"HSE06": 0.27, "r2SCAN": 0.01}, "below_conduction_band_in_HSE06_eV": 1.08}, {"transition": "(+1/0)", "above_valence_band_eV": {"HSE06": 0.16, "r2SCAN": 0.0}, "below_conduction_band_in_HSE06_eV": 1.19}], "parts_alone": {"O_As": {"stable_charges_in_HSE06": [1, -1], "charge_transition_levels": [{"transition": "(+1/-1)", "above_valence_band_eV": {"HSE06": 0.97, "r2SCAN": 0.73, "r2SCAN_in_the_large_cell": 0.72}, "below_conduction_band_in_HSE06_eV": 0.38}], "levels_of_metastable_charges_between": [{"transition": "(+1/0)", "above_valence_band_eV": {"HSE06": 1.04, "r2SCAN": 0.76, "r2SCAN_in_the_large_cell": 0.76}, "below_conduction_band_in_HSE06_eV": 0.31}, {"transition": "(0/-1)", "above_valence_band_eV": {"HSE06": 0.9, "r2SCAN": 0.7, "r2SCAN_in_the_large_cell": 0.69}, "below_conduction_band_in_HSE06_eV": 0.44}]}, "Sn_Ga": {"stable_charges_in_HSE06": [1], "charge_transition_levels": []}}, "states": [{"method": "HSE06, with r²SCAN's change to the finer mesh in its energy", "charge": 2, "stable_for_fermi_levels_eV": [0.0, 0.21], "net_spin_μB": 0, "structure": "One Sn lies on a 4-fold site of Ga, with 1 O at 2.14 Å and 3 As at 2.59 to 2.63 Å. One O lies 0.50 Å from a 4-fold site of As, with 2 Ga at 2.04 Å and 1 Sn at 2.14 Å. Those two atoms are 2.14 Å apart.", "energy_eV": {"HSE06": 2047.407}, "of_which_Kumagai_Oba_correction_eV": 0.307, "nearest_atoms": ["Sn -0.76 0.54 0.53", "O 0.76 -0.54 -0.53", "Ga 1.77 -1.97 0.51", "Ga 1.77 0.51 -1.97", "As 0.55 2.11 2.12", "As -2.39 -0.88 2.03", "As -2.40 2.03 -0.88"]}, {"method": "HSE06, with r²SCAN's change to the finer mesh in its energy", "charge": 1, "stable_for_fermi_levels_eV": null, "net_spin_μB": 1, "structure": "One O lies 0.60 Å from a 4-fold site of As, with 3 Ga at 2.01 Å. One Sn lies on a 4-fold site of Ga, with 3 As at 2.61 Å and 1 O at 2.97 Å. Those two atoms are 2.97 Å apart. Its largest moments, in μB, are 0.39 on Sn and 0.10 on O.", "energy_eV": {"HSE06": 2047.674}, "of_which_Kumagai_Oba_correction_eV": 0.069}, {"method": "HSE06, with r²SCAN's change to the finer mesh in its energy", "charge": 0, "stable_for_fermi_levels_eV": [0.21, 1.35], "net_spin_μB": 0, "structure": "One O lies 0.89 Å from a 4-fold site of As, with 3 Ga at 1.98 to 1.99 Å. One Sn lies 0.35 Å from a 4-fold site of Ga, with 3 As at 2.66 Å and 1 O at 2.99 Å. Those two atoms are 2.99 Å apart.", "energy_eV": {"HSE06": 2047.836}, "of_which_Kumagai_Oba_correction_eV": 0, "nearest_atoms": ["O 0.86 -0.86 -0.86", "Sn -0.86 0.86 0.86", "Ga 1.69 0.74 -1.69", "Ga -0.74 -1.69 -1.69", "Ga 1.69 -1.69 0.74", "As 0.32 2.55 2.54", "As -2.55 -0.32 2.54", "As -2.55 2.55 -0.32", "As 0.41 -3.21 -3.21", "As 3.21 -0.41 -3.21", "As 3.22 -3.22 -0.41"], "next_state_found": {"method": "HSE06, with r²SCAN's change to the finer mesh in its energy", "higher_by_eV": {"HSE06": 0.26}, "net_spin_μB": 0, "structure": "One Sn lies 0.83 Å from a 4-fold site of Ga, with 1 O at 2.35 Å, 3 As at 2.69 to 2.85 Å and 1 Ga at 2.95 Å. One O lies 0.86 Å from a 4-fold site of As, with 2 Ga at 1.90 Å and 1 Sn at 2.35 Å. Those two atoms are 2.35 Å apart."}}, {"method": "HSE06, with r²SCAN's change to the finer mesh in its energy", "charge": -1, "stable_for_fermi_levels_eV": null, "net_spin_μB": 1, "structure": "One O lies 0.98 Å from a 4-fold site of As, with 2 Ga at 1.86 Å. One Sn lies 0.82 Å from a 4-fold site of Ga, with 1 O at 2.46 Å, 3 As at 2.72 to 2.87 Å and 1 Ga at 2.93 Å. Those two atoms are 2.46 Å apart. Its largest moments, in μB, are 0.23 on Ga and 0.13 on Sn.", "energy_eV": {"HSE06": 2049.499}, "of_which_Kumagai_Oba_correction_eV": 0.1}, {"method": "HSE06, with r²SCAN's change to the finer mesh in its energy", "charge": -2, "stable_for_fermi_levels_eV": null, "net_spin_μB": 0, "structure": "One O lies between the sites, with 2 Ga at 1.83 Å. One Sn lies 0.87 Å from a 4-fold site of Ga, with 1 O at 2.64 Å, 3 As at 2.76 to 2.92 Å and 3 Ga at 2.84 to 3.45 Å. A 4-fold site of As is empty, 1.17 Å from the O and 1.61 Å from the Sn. Those two atoms are 2.64 Å apart.", "energy_eV": {"HSE06": 2051.155}, "of_which_Kumagai_Oba_correction_eV": 0.369}], "search": {"charges_tried": [-2, -1, 0, 1, 2, 3, 4], "r2SCAN_relaxations_in_the_small_cell": 282, "r2SCAN_relaxations_in_the_main_cell": 33, "HSE06_relaxations": 13}, "host_crystal": {"lattice": "relaxed in r²SCAN", "primitive_cell_Å": ["2.8335 -2.8335 0.0000", "-2.8335 0.0000 -2.8333", "2.8335 2.8335 0.0000"], "atoms_Å": ["Ga 0.0000 0.0000 0.0000", "As 1.4167 -1.4167 -1.4167"], "static_permittivity_in_r2SCAN_xx_yy_zz": [13.6, 13.6, 13.6], "supercells": {"small": {"atoms": 64, "nearest_image_Å": 11.3}, "main": {"atoms": 216, "nearest_image_Å": 17.0, "matrix": [[3, 6, 3], [3, 0, 3], [3, 0, -3]], "k_point": [0.23, -0.23, -0.25]}, "large": {"atoms": 440, "nearest_image_Å": 23.7}}}, "notes_on_the_results": {"notes_with_values_in_HSE06_unless_they_name_another_method": ["O_As(-1) has more of the host's atoms off their sites than at +1, so its further carriers may be held by the rearranged host as much as by the defect."]}, "run_times": ["search of many r²SCAN relaxations, four at a time, in the small cell, 11 runs (64 atoms): 773 to 2,177 s each on 16 vCPUs (AMD EPYC).", "r²SCAN relaxation, in the main cell: 72 s on 32 vCPUs (AMD EPYC).", "r²SCAN relaxation, in the main cell, 34 runs: 7 to 20 s each on one H100.", "HSE06 band edges, in the primitive cell (2 atoms): 15 s on 32 vCPUs (AMD EPYC).", "r²SCAN band edges, in the primitive cell, 2 runs (2 atoms): 6 to 25 s each on 32 vCPUs (AMD EPYC).", "HSE06 relaxation, in the main cell, 14 runs: 16 to 65 s each on one H100.", "r²SCAN single point, in the main cell on 2×2×2 k-points: 273 s on 32 vCPUs (AMD EPYC).", "r²SCAN single point, in the main cell on 2×2×2 k-points, 19 runs: 11 to 21 s each on one H100.", "r²SCAN single point, in the main cell, 8 runs: 5 to 8 s each on one H100.", "r²SCAN relaxation, in the large cell, 3 runs: 14 to 24 s each on one H100."]}